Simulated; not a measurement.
{"formula": "LaY2Ni4Zn2", "space_group": "C2/m", "property": "surface energy and work function", "of": {"face": "(0 0 1)", "termination": "Y, with Ni at 0.11 Å beneath it as cut"}, "method": {"name": "r²SCAN on a slab", "program": "dft", "known_error": "In our r²SCAN tests, work functions were 0.2 eV too low on average and up to 0.7 (37 faces of 16 crystals), and five elements' mean surface energies within 21% of measurement; compounds' are untested."}, "notes": ["The slab has no spin, so any moment that Ni would take up at the face is left out.", "The surface stress is rough: in our test on one face of a metal, it went from 0.8 to 1.9 N/m with the mesh and the thickness.", "The slab is bare and stoichiometric. A learned potential (PET-OMat) chose its cut and starting positions, from which r²SCAN relaxed it. A reconstruction may have been missed, and no other thickness was tried."], "values": {"surface_energy_J_per_m2": 1.27, "work_function_eV": 2.75, "tensile_surface_stress_averaged_over_directions_N_per_m": 0.6, "outer_atoms_move_out_from_slab_middle_A": {"Y": -0.01}}, "structure": {"cell": {"a": 9.736, "b": 4.15, "c": 8.137, "beta": 97.76}, "sites": [["La", "2a", 0, 0, 0], ["Y", "4i", 0.3735, 0, 0.617], ["Ni", "4i", 0.0843, 0, 0.6303], ["Ni", "4i", 0.2612, 0, 0.914], ["Zn", "4i", 0.3188, 0, 0.2255]], "relaxed_in": "r²SCAN", "starting_structure": "a guess, made by putting other elements into another crystal's structure, and relaxing or resizing it with learned potentials", "slab": {"atoms": 18, "thickness_A": 16.1, "surface_cell": {"a": 4.15, "b": 5.29, "gamma": 113.1}}}, "ground_state": {"method": "r²SCAN", "program": "dft", "energy_above_hull_meV_per_atom": 0, "magnetic_order": "none"}, "notes_on_the_results": {"notes": ["The cut breaks 19.8 Y–Ni (2.96 Å), 14.8 Y–Y (3.31 to 3.53 Å), 9.9 Y–Zn (3.16 Å) and 4.9 Ni–Ni (2.50 Å) bonds per nm², for the two new faces together."]}, "run_times": {"this_property": ["The learned potential PET-OMat, first guess at the structure, which DFT may not use (9 atoms): 10 s on 4 vCPUs (AMD EPYC).", "The learned potential PET-OMat, screening and relaxations of candidate slabs, 3 runs (at most 112 atoms): from 38 s (1 face) to 3.0 min (15 faces) on 16 vCPUs, summing to 4.5 min.", "r²SCAN relaxation in a fixed cell, 4 runs (cell with vacuum): from 49 s (18 atoms, 81 k-points, 5 steps) to 4.9 min (54 atoms, 27 k-points, 6 steps) on 16 vCPUs, summing to 9.1 min.", "r²SCAN single point, 8 runs: from 17 s (9 atoms, 1,764 k-points) to 3.1 min (54 atoms, 56 k-points, cell with vacuum) on 16 vCPUs, summing to 12 min.", "Together these used 6.8 vCPU-hours.", "These runs were for 4 cuts of its faces together."]}}